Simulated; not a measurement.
{"formula": "Ba2NiPd3Sn4", "space_group": "P-4m2", "property": "Mössbauer parameters", "of": {"nucleus": "119Sn"}, "method": {"name": "r²SCAN", "program": "dft", "known_error": "In our tests its isomer shifts missed 27 measured ones by 0.12 mm/s on average, and its splittings were typically a quarter off, and too large for tin(II)."}, "notes": ["The parameters are for atoms at rest. Velocities are for the γ ray of 23.87 keV. The splitting has the sign of eQVzz, for the excited level's tabulated quadrupole moment Q of −132 mb (Stone, IAEA, INDC(NDS)-0833, 2021). A site's number counts its element's sites in the structure's order.", "The isomer shift is against CaSnO₃ or SnO₂, from the density at the nucleus by a straight line that is fitted to the measured shifts of 27 sites. How well it ranks similar crystals hasn't been tested.", "Spin–orbit coupling is left out, which can move the gradients at and beside Sn. In our tests it moved some heavy elements' by next to nothing, and Bi's in Bi₂Se₃ by over half.", "Where the asymmetry is near 1, the signs and Vzz's axis say little."], "structure": {"cell": {"a": 4.717, "c": 10.809}, "sites": [["Ba", "2g", 0, 0.5, 0.2445], ["Ni", "1a", 0, 0, 0], ["Pd", "1b", 0.5, 0.5, 0], ["Pd", "2g", 0, 0.5, 0.631], ["Sn", "1c", 0.5, 0.5, 0.5], ["Sn", "1d", 0, 0, 0.5], ["Sn", "2g", 0, 0.5, 0.89]], "relaxed_in": "r²SCAN", "starting_structure": "a calculated one from the Alexandria database"}, "values": {"sites": {"Sn1": {"isomer_shift_mm_per_s": 1.99, "quadrupole_splitting_mm_per_s": 1.25, "Vzz_1e21_V_per_m2": -15.0, "asymmetry": 0, "Vzz_axis": "along c"}, "Sn2": {"isomer_shift_mm_per_s": 1.99, "quadrupole_splitting_mm_per_s": 1.23, "Vzz_1e21_V_per_m2": -14.9, "asymmetry": 0, "Vzz_axis": "along c"}, "Sn3": {"isomer_shift_mm_per_s": 1.9, "quadrupole_splitting_mm_per_s": 0.2, "Vzz_1e21_V_per_m2": -2.11, "asymmetry": 0.89, "Vzz_axis": "at right angles to c"}}, "mean_isomer_shift_mm_per_s": 1.94}, "ground_state": {"method": "r²SCAN", "program": "dft", "energy_above_hull_meV_per_atom": 32, "magnetic_order": "none"}, "notes_on_the_results": {"notes": ["By Löwdin's projections, Sn1's valence shell holds 1.41 s and 2.65 p electrons, of which the p orbital along the axis of Vzz holds 1.02 electrons, and the two across it 0.82 each on average; Sn2's valence shell holds 1.41 s and 2.65 p electrons, of which the p orbital along the axis of Vzz holds 1.01 electrons, and the two across it 0.82 each on average; Sn3's valence shell holds 1.42 s and 2.85 p electrons, of which the p orbital along the axis of Vzz holds 0.98 electrons, and the two across it 0.94 each on average. These counts move charge from anions to cations, so they compare only between sites with like neighbours, and to about 0.03 electron. In our tests an imbalance of under 0.2 electron followed the gradient poorly. In a few test crystals an s electron was worth about +3.6 mm/s of shift, and a p electron −0.4."]}, "run_times": {"this_property": ["r²SCAN single point with electric field gradients (10 atoms, 1,620 k-points): 50 s on 16 vCPUs (AMD EPYC).", "r²SCAN single point with electric field gradients (10 atoms, 768 k-points): 65 s on 4 vCPUs (AMD EPYC).", "r²SCAN single point (10 atoms, 384 k-points): 56 s on 4 vCPUs (AMD EPYC).", "Together these used 21 vCPU-minutes."]}}